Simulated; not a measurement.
{"material": "amorphous Si₈₉Al₁₁ oxide", "family": "silicate glasses and oxynitrides", "design": {"base": "Si", "second": "Al", "second_percent": 11, "third": null, "third_percent": 0, "fourth": null, "fourth_percent": 0, "nitrogen": 0}, "nominal_atomic_percent": {"Al": 3.74, "O": 66.04, "Si": 30.22}, "method": "One cell of this glass, which learned potentials quenched from the melt and DFT then relaxed. One cell's values scatter about the glass's. Springs kept the hot anions from pairing. So fast a quench leaves more disorder than a real glass has, and the composition may really crystallise or unmix. VASP then calculated the cells in r²SCAN+rVV10 at one k-point, without spin. A cell counts as relaxed if no force is over 0.15 eV/Å. A learned potential proposes how the ions follow a strain or a field, and directions in which it slides are pinned. That can leave one cell's modulus a fifth too high. The moduli are Voigt's averages, an upper bound. Neighbours are counted within 1.32 times the cation's usual distance to its three nearest anions, and their means are over the cations. The mean bond length averages each kind of bond's median. The formation energy is from the elements' crystals and molecules, whose runs had their own cutoff and k-meshes, with no correction. The electrons' responses are plain r²SCAN's. The spectrum is of independent electrons on a finer mesh, with the empty bands raised by HSE06's shift. Tauc's line is fitted where α is 30,000 to 200,000 per cm, and no gap is given where it ends well below the cells' lowest transitions. The index is at 633 nm, from ε∞ in a finite field, with that spectrum's dispersion.", "check_against_measurements": {"summary": "Against measurements on dense films and bulk glasses of oxides and oxynitrides, this method's mean error, and its root-mean-square error in a change, were: density 1% low and 5% (45 cases); Young's modulus 18% low and 21% (29 cases); index 1% high and 3% (34 cases); dielectric constant κ 3% low and 37% (76 cases); Tauc gap 13% low and 23% (31 cases, and 1 with no value). Over amorphous materials of all sorts, they were 1% high and 2% for 50 bond lengths, and 1% high and 13% for 53 coordination numbers. No formation energy or thermal conductivity was compared.", "properties": {"density": {"bar": "met", "least_change_taken_as_resolved": "12%"}, "Young's modulus": {"bar": "missed, with an error in a change of 21% (23% among films), against a bar of 11% and 64% for predicting no change", "least_change_taken_as_resolved": "26%"}, "refractive index": {"bar": "missed, with an error in a change of 4.1% among films, against a bar of 3.5% and 19% for predicting no change", "least_change_taken_as_resolved": "7%"}, "dielectric constant κ": {"bar": "missed, with an error in a change of 37% (45% among films), against a bar of 15% and 90% for predicting no change", "least_change_taken_as_resolved": "45%"}, "Tauc gap": {"bar": "missed, with an error in a change of 23%, against a bar of 9% and 39% for predicting no change", "least_change_taken_as_resolved": "26%"}, "mean bond length": {"bar": "missed, with an error in a change of 2.7% among films, against a bar of 2% and 22% for predicting no change", "least_change_taken_as_resolved": "4%"}, "mean coordination number": {"bar": "missed, with an error in a change of 13% (15% among films), against a bar of 10% and 69% for predicting no change", "least_change_taken_as_resolved": "17%"}}}, "atoms_in_the_cell": {"Al": 4, "O": 66, "Si": 30}, "density_g_per_cm3": 2.269, "youngs_modulus_gpa": 76.006, "mean_coordination": 4.029, "mean_bond_length_angstrom": 1.64, "formation_energy_ev_per_atom": -3.006, "static_dielectric_constant": 3.97, "refractive_index": 1.474, "tauc_gap_ev": 7.317, "bulk_modulus_gpa": 46.921, "shear_modulus_gpa": 30.896, "electronic_dielectric_constant": 2.149, "hse06_gap_between_levels_at_gamma_ev": 5.89, "failures": [], "structure_from_the_learned_potential": {"cubic_cell_side_angstrom": 11.369, "positions_angstrom": {"Al": [[7.432, 6.01, 8.745], [5.785, 7.6, 7.18], [5.22, 2.073, 6.118], [4.622, 10.103, 6.555]], "O": [[0.24, 9.01, 8.089], [9.971, 7.622, 6.532], [0.224, 8.337, 1.661], [4.628, 9.821, 10.425], [8.786, 2.171, 7.893], [4.112, 6.518, 10.599], [10.351, 10.15, 5.981], [2.033, 6.791, 0.725], [8.713, 4.614, 0.249], [3.402, 9.732, 3.054], [10.999, 4.228, 3.834], [0.25, 7.645, 10.375], [9.0, 9.476, 8.041], [4.397, 7.801, 1.49], [10.871, 5.956, 0.857], [4.214, 1.582, 9.585], [4.982, 6.658, 6.049], [4.441, 4.842, 4.239], [11.353, 1.871, 8.277], [2.437, 1.81, 7.717], [3.027, 10.779, 8.619], [3.891, 5.161, 1.47], [1.073, 6.56, 8.033], [5.515, 2.454, 0.384], [5.68, 6.408, 8.64], [8.153, 2.056, 0.763], [8.626, 7.273, 1.017], [4.905, 4.124, 9.853], [1.161, 4.054, 7.25], [7.086, 10.369, 9.404], [6.211, 2.696, 7.351], [4.683, 0.492, 7.041], [9.591, 0.238, 9.474], [1.229, 8.726, 4.149], [0.768, 2.001, 3.126], [6.729, 8.77, 0.099], [10.275, 0.555, 4.209], [4.685, 8.923, 7.949], [0.6, 1.904, 5.761], [9.125, 9.349, 10.7], [3.646, 2.748, 5.6], [8.118, 7.074, 9.866], [3.285, 5.332, 8.281], [5.898, 8.927, 3.432], [3.65, 2.873, 2.775], [7.05, 1.955, 9.758], [10.463, 3.097, 1.466], [8.002, 10.387, 4.542], [1.543, 11.271, 4.305], [3.048, 3.072, 0.137], [7.531, 6.881, 7.144], [9.146, 5.54, 5.311], [6.449, 0.068, 0.266], [6.113, 9.234, 6.037], [1.486, 4.162, 1.924], [3.228, 9.789, 5.645], [10.871, 6.861, 3.779], [9.943, 2.696, 10.28], [7.903, 7.797, 4.775], [5.751, 2.389, 4.459], [7.719, 4.362, 8.751], [10.12, 9.385, 3.468], [3.723, 7.309, 3.917], [2.499, 8.388, 9.379], [8.979, 5.398, 2.706], [2.487, 5.871, 5.819]], "Si": [[9.323, 3.099, 0.338], [4.36, 3.213, 4.203], [6.978, 9.115, 4.622], [11.314, 8.322, 3.261], [8.641, 6.94, 5.931], [4.391, 8.439, 2.979], [6.193, 10.113, 10.757], [4.392, 2.808, 10.649], [8.157, 8.089, 11.09], [2.0, 5.434, 7.301], [9.28, 5.809, 1.177], [10.285, 9.071, 7.168], [4.449, 5.579, 9.342], [3.62, 6.583, 0.764], [7.383, 2.837, 8.409], [2.352, 9.888, 4.304], [0.224, 3.394, 2.569], [6.828, 1.622, 11.326], [9.919, 1.751, 8.967], [0.5, 7.193, 0.549], [0.453, 1.077, 4.393], [3.577, 0.889, 8.282], [1.008, 7.877, 8.963], [8.727, 10.26, 9.412], [10.018, 5.497, 3.932], [3.025, 3.793, 1.61], [1.047, 2.441, 7.202], [3.899, 6.135, 5.023], [3.696, 9.419, 9.182], [9.647, 10.482, 4.548]]}}, "structure_relaxed_by_dft": {"cubic_cell_side_angstrom": 11.366, "positions_angstrom": {"Al": [[7.43, 6.007, 8.742], [5.791, 7.602, 7.188], [5.208, 2.068, 6.125], [4.625, 10.096, 6.562]], "O": [[0.231, 9.019, 8.094], [9.969, 7.625, 6.529], [0.23, 8.325, 1.664], [4.617, 9.812, 10.431], [8.778, 2.17, 7.884], [4.122, 6.517, 10.591], [10.356, 10.153, 5.976], [2.038, 6.781, 0.711], [8.704, 4.612, 0.247], [3.4, 9.733, 3.05], [11.0, 4.226, 3.831], [0.241, 7.63, 10.372], [8.984, 9.477, 8.029], [4.399, 7.807, 1.481], [10.872, 5.944, 0.867], [4.22, 1.566, 9.593], [4.98, 6.682, 6.046], [4.452, 4.84, 4.248], [11.348, 1.877, 8.27], [2.438, 1.814, 7.731], [3.026, 10.769, 8.612], [3.906, 5.163, 1.468], [1.056, 6.566, 8.017], [5.523, 2.473, 0.383], [5.68, 6.401, 8.628], [8.158, 2.053, 0.771], [8.638, 7.274, 1.017], [4.889, 4.115, 9.831], [1.162, 4.058, 7.245], [7.07, 10.369, 9.405], [6.192, 2.692, 7.362], [4.677, 0.491, 7.036], [9.583, 0.239, 9.465], [1.232, 8.715, 4.153], [0.778, 1.999, 3.12], [6.727, 8.773, 0.109], [10.276, 0.565, 4.201], [4.69, 8.918, 7.954], [0.613, 1.901, 5.759], [9.12, 9.35, 10.691], [3.643, 2.756, 5.603], [8.099, 7.075, 9.866], [3.275, 5.353, 8.274], [5.895, 8.926, 3.439], [3.662, 2.873, 2.774], [7.056, 1.946, 9.759], [10.475, 3.103, 1.456], [8.005, 10.388, 4.54], [1.545, 11.265, 4.31], [3.048, 3.072, 0.137], [7.531, 6.875, 7.144], [9.144, 5.53, 5.317], [6.437, 0.074, 0.274], [6.121, 9.24, 6.044], [1.499, 4.17, 1.935], [3.239, 9.774, 5.644], [10.86, 6.856, 3.786], [9.933, 2.698, 10.271], [7.902, 7.795, 4.777], [5.75, 2.368, 4.47], [7.707, 4.358, 8.762], [10.123, 9.382, 3.469], [3.722, 7.304, 3.903], [2.492, 8.376, 9.37], [8.972, 5.39, 2.707], [2.488, 5.874, 5.809]], "Si": [[9.323, 3.1, 0.337], [4.369, 3.212, 4.204], [6.98, 9.117, 4.624], [11.314, 8.313, 3.263], [8.639, 6.935, 5.933], [4.391, 8.441, 2.972], [6.181, 10.113, 10.765], [4.393, 2.804, 10.644], [8.154, 8.09, 11.09], [1.99, 5.444, 7.291], [9.276, 5.805, 1.178], [10.277, 9.077, 7.165], [4.446, 5.579, 9.331], [3.626, 6.583, 0.759], [7.376, 2.832, 8.41], [2.354, 9.88, 4.305], [0.234, 3.395, 2.566], [6.83, 1.624, 11.33], [9.914, 1.751, 8.959], [0.502, 7.182, 0.549], [0.459, 1.077, 4.388], [3.576, 0.884, 8.286], [0.995, 7.875, 8.961], [8.714, 10.261, 9.405], [10.01, 5.489, 3.935], [3.035, 3.796, 1.611], [1.051, 2.443, 7.2], [3.905, 6.141, 5.02], [3.69, 9.408, 9.184], [9.649, 10.486, 4.541]]}}, "run_times": ["melt and quench on the learned potential PET-MAD-S 1.6 (with VASP's single points, to correct its pressure), 6 runs (98 to 103 atoms): 4,663 to 6,775 s each on 4 vCPUs (AMD EPYC).", "r²SCAN+rVV10 relaxation in VASP, 6 runs (98 to 103 atoms): 237 to 446 s each on 16 vCPUs (AMD EPYC, Intel Xeon).", "r²SCAN response to a field in VASP, 4 runs (100 to 103 atoms): 1,268 to 1,413 s each on 16 vCPUs (AMD EPYC).", "r²SCAN+rVV10 force constants in VASP, 4 runs (100 to 103 atoms): 339 to 632 s each on 16 vCPUs (AMD EPYC, Intel Xeon).", "r²SCAN+rVV10 elastic constants in VASP, 6 runs (98 to 103 atoms): 578 to 935 s each on 16 vCPUs (AMD EPYC, Intel Xeon).", "HSE06 levels in VASP, 4 runs (100 to 103 atoms): 115 to 223 s each on 16 vCPUs (AMD EPYC).", "r²SCAN optical spectrum in VASP, 4 runs (100 to 103 atoms): 411 to 864 s each on 16 vCPUs (AMD EPYC, Intel Xeon).", "r²SCAN response to a field in VASP (again, by damped steps, as the Born charges had missed their sum rule), 3 runs (100 to 103 atoms): 1,485 to 2,668 s each on 16 vCPUs (AMD EPYC)."]}